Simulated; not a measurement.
{"material": "amorphous Ta₅₅Al₁₈Nb₁₆Hf₁₁ oxide", "nominal_atomic_percent": {"Al": 5.51, "Hf": 3.37, "Nb": 4.9, "O": 69.37, "Ta": 16.85}, "how_its_cells_were_made": "The learned potential PET-MAD-S 1.6 cooled 6 melts of about 101 atoms (starting temperature 3800 to 4200 K) at 83 to 93 K/ps, with its pressure corrected to DFT's, to 45% of their starting temperature, and then to 300 K in a few ps. VASP, in r²SCAN+rVV10 without spin, then relaxed each glass's atoms and volume at 0 K. Springs kept the hot anions from pairing. So fast a quench leaves more disorder than a real glass has, and the composition may really crystallise or unmix.", "cell": "Number 6 of 6. One cell's values scatter about the glass's.", "atoms_in_the_cell": {"Al": 6, "Hf": 3, "Nb": 5, "O": 70, "Ta": 17}, "structure": {"method": "A learned potential's quench, last relaxed in r²SCAN+rVV10 by our DFT code.", "cubic_cell_side_angstrom": 11.225, "positions_angstrom": {"Al": [[7.54, 4.21, 9.62], [1.18, 4.91, 7.72], [2.46, 7.12, 1.37], [10.23, 9.5, 8.63], [5.89, 1.99, 8.25], [6.63, 7.15, 9.98]], "Hf": [[3.22, 4.69, 2.99], [6.09, 3.57, 3.68], [0.88, 9.32, 11.15]], "Nb": [[9.82, 3.14, 0.83], [1.27, 6.31, 4.82], [6.94, 8.5, 4.6], [4.73, 0.15, 11.0], [1.56, 1.96, 1.09]], "O": [[1.78, 0.55, 8.38], [1.22, 3.21, 7.44], [6.02, 7.91, 2.93], [1.31, 11.11, 0.79], [9.96, 7.85, 8.08], [8.36, 10.08, 8.6], [9.87, 4.61, 2.04], [11.16, 2.14, 2.35], [6.03, 4.08, 10.44], [0.82, 9.42, 9.1], [3.43, 10.38, 10.1], [6.07, 10.4, 9.82], [6.64, 0.23, 0.73], [11.0, 8.49, 1.3], [6.79, 0.58, 7.75], [10.21, 2.14, 8.15], [3.48, 9.35, 3.66], [4.63, 2.19, 7.08], [4.48, 9.95, 7.45], [2.25, 3.59, 1.6], [6.5, 8.09, 8.42], [2.15, 9.89, 6.47], [3.28, 4.62, 10.5], [1.88, 6.29, 2.79], [7.76, 5.92, 9.31], [1.9, 7.19, 10.91], [8.03, 7.03, 4.67], [2.35, 8.88, 1.38], [0.5, 5.88, 6.42], [0.18, 5.41, 9.07], [5.3, 8.19, 5.55], [2.56, 7.6, 5.32], [2.9, 8.09, 8.53], [8.69, 7.19, 2.18], [8.52, 0.97, 9.89], [10.4, 10.96, 7.56], [0.86, 10.3, 3.57], [11.0, 1.42, 5.42], [8.95, 3.85, 10.59], [7.25, 3.15, 8.22], [4.95, 5.35, 3.73], [2.11, 1.12, 2.89], [8.64, 10.11, 1.21], [4.89, 6.77, 9.83], [9.12, 4.3, 4.75], [2.14, 1.36, 5.82], [9.49, 0.31, 3.38], [7.21, 10.11, 3.54], [8.67, 1.86, 1.39], [10.74, 6.54, 3.99], [7.4, 9.57, 6.15], [7.67, 8.53, 10.71], [4.16, 10.92, 1.5], [6.78, 1.7, 3.31], [4.41, 11.1, 5.13], [10.02, 9.7, 10.44], [2.13, 4.66, 4.69], [6.59, 6.51, 0.46], [4.17, 2.87, 4.1], [9.16, 4.89, 7.5], [0.21, 2.54, 11.14], [2.8, 5.45, 8.01], [9.78, 6.83, 10.71], [7.26, 5.0, 2.79], [4.0, 6.27, 1.51], [6.61, 3.85, 5.58], [4.97, 3.76, 1.71], [3.37, 1.71, 0.19], [5.16, 1.78, 9.88], [8.51, 1.81, 6.27]], "Ta": [[2.56, 9.95, 8.33], [7.92, 10.52, 10.64], [3.67, 9.19, 5.52], [5.86, 6.29, 2.1], [0.62, 1.51, 7.24], [6.42, 9.75, 7.77], [9.74, 6.21, 8.86], [8.83, 0.83, 7.97], [2.52, 10.44, 2.48], [9.25, 8.15, 0.71], [9.16, 5.74, 3.45], [3.88, 1.61, 5.5], [4.48, 3.41, 11.13], [0.03, 0.78, 3.72], [3.14, 6.46, 9.52], [8.29, 3.65, 6.35], [7.77, 0.33, 2.48]]}}, "density": {"method": "The volume that VASP's r²SCAN+rVV10 gave after the learned potential's quench.", "known_error": "It was 4% from the measured density (root mean square) in 45 oxide glasses and dense films.", "g_per_cm3": 6.29}, "thermal_conductivity": {"method": "Calculated by the harmonic theory of Allen and Feldman, in r²SCAN+rVV10 without spin, by our plane-wave PAW DFT code. That relaxed the cell's atoms again at its volume, to 0.003 eV/Å, and found its force constants by perturbation theory, at 500 eV and Γ. They were interpolated to 4×4×4 wavevectors, with the long-ranged forces of the Born charges. A mode's diffusivity sums its couplings to the others by the heat flux, and we gave that sum's delta function a Gaussian's standard deviation of 1.1 meV, which is four spacings of the lower half of the modes. The modes have Bose–Einstein statistics, and the structure is frozen at every temperature. Anharmonicity, the long free paths of sound waves, any electrons' heat and a film's interfaces are left out.", "known_error": "It usually reads low, and it failed its check on films. For about 55 bulk oxide glasses at room temperature, it gave a median 0.8 of the measured value, and 0.65 to 1.1 for eight in ten. About a quarter of those were measured as diffusivities, which we multiplied by our own heat capacities. For 19 oxide and nitride films the median was 0.8 too, but that range was 0.5 to 1.6, and it predicted the changes between one laboratory's films no better than assuming none. In–Zn and In–Ga–Zn oxides read 0.45 to 0.75, and no oxide of Hf or Zr could be checked. Other temperatures are nearly unchecked, and the cold values can be much lower still, as Si₃N₄'s was at 100 K.", "at_300_k_w_per_m_k": 0.648, "along_x_y_and_z_at_300_k_w_per_m_k": [0.672, 0.659, 0.613], "by_temperature_w_per_m_k": {"100 K": 0.333, "150 K": 0.453, "200 K": 0.538, "250 K": 0.601, "300 K": 0.648, "400 K": 0.711, "500 K": 0.748, "600 K": 0.771}}, "dielectric_response": {"method": "Perturbation theory in r²SCAN+rVV10 by our DFT code, on a shifted 2×2×2 mesh, with the ions' part from the harmonic modes at Γ. One soft mode can dominate that part in a cell.", "known_error": "These weren't themselves checked against measurements. In 356 oxide cells both constants were a median 2% above those of a method in VASP, whose static constant erred by about 25% against measured oxides. That one was 1.6 to 1.8 times too high for five of nine films with much La or Zr, and only 0.4 to 0.6 of the four highest measured constants, those of Nb₂O₅, SrTa₂O₆, LaLuO₃ and a bismuth borate.", "electronic_dielectric_constant": 3.93, "static_dielectric_constant": 14.9, "mean_born_charges_e": {"Al": 3.31, "Hf": 4.95, "Nb": 5.91, "O": -2.35, "Ta": 5.88}}, "run_times": ["r²SCAN+rVV10 relaxation, perturbation theory with a field and Allen–Feldman sums in our DFT code (101 atoms): 827 s on 16 vCPUs (AMD EPYC)."]}